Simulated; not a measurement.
{"formula": "CrB2", "space_group": "P6/mmm", "property": "relaxed structure and ground state", "method": {"name": "vdW-DF-cx", "program": "VASP 6.6.1", "in_general": "The crystal is relaxed with density functional theory in VASP, a plane-wave PAW code, using vdW-DF-cx, a nonlocal van der Waals functional, with spin. DFT starts from a learned potential's guess (PET-MAD or PET-OMat) where that lies near the starting structure, and from the starting structure too where the guess goes far. A few collinear magnetic orders are tried wherever a moment survives, and the relaxation keeps the starting symmetry unless such an order lowers it. All this is at 0 K, for perfectly ordered crystals, without zero-point energy, spin–orbit coupling or a Hubbard U. VASP gives the energies, forces and stresses, and our own optimiser moves the atoms and the cell, with the stress corrected for the finite cutoff.", "caveats": ["This functional's exchange is a GGA's, which makes a magnetic insulator's gap far too narrow, or closes it. In our test rev-vdW-DF2 gave NiCl₂ 1.0 eV, where HSE06 gave 4.2."]}, "notes": ["This functional's exchange is a GGA's, which makes a magnetic insulator's gap far too narrow, or closes it. In our test rev-vdW-DF2 gave NiCl₂ 1.0 eV, where HSE06 gave 4.2."], "caution": "Some of these results are doubtful; see the notes after them.", "values": {"volume_Å3_per_atom": 7.59, "density_g_per_cm3": 5.37, "formation_energy_eV_per_atom": -0.366, "band_gap_eV": 0.0, "magnetic_order": "antiferromagnetic", "net_spin_moment_μB_per_formula_unit": 0.0, "largest_atomic_spin_moment_μB": 1.13}, "structure": {"cell": {"a": 2.95, "c": 3.022}, "sites": [["Cr", "1a", 0, 0, 0], ["B", "2d", "1/3", "2/3", 0.5]], "relaxed_in": "vdW-DF-cx", "starting_structure": "a measured one from the Crystallography Open Database", "before_relaxation": {"space_group": "P6/mmm", "cell": {"a": 2.97, "c": 3.07}, "sites": [["Cr", "1a", 0, 0, 0], ["B", "2d", "1/3", "2/3", 0.5]]}}, "measured": ["Measured at an unlisted temperature: a = 2.970 Å and c = 3.070 Å (Post et al., Acta Metallurgica, 1954; COD 1510641). The relaxed volume is 2.9% smaller."], "notes_on_the_results": {"notes": ["Relaxed CrB₂: space group P6/mmm, 3 atoms in the primitive cell, 7.59 Å³ per atom, 5.37 g/cm³", "Neighbours: Cr has 12 B at 2.28 Å and 8 Cr (6 at 2.95 and 2 at 3.02 Å). B has 3 B at 1.70 Å and 6 Cr at 2.28 Å.", "Formation energy: −0.366 eV per atom, from antiferromagnetic bcc Cr (space group Im-3m) and α-rhombohedral B (space group R-3m).", "Magnetism: antiferromagnetic, with no net moment. Spins are opposed in 2/3 of the Cr–Cr pairs at 2.95 Å and in none at 3.02 Å. The spins form (110) layers 1.5 Å apart, two up and two down. The moments within atomic spheres, whose radii are about 0.4 of each atom's shortest bond and so grow with it, are Cr ±1.13 μB.", "This is the lowest state found from 13 collinear starts. On the structure relaxed from parallel spins, rougher runs with fewer k-points give the states these energies in meV per Cr, by the share of Cr–Cr pairs that are opposed: this order (2/3 at 2.96 Å, none at 3.01 Å and 1/3 at 5.12 Å), −38; 2/3 at 2.96 Å, none at 3.01 Å and 2/3 at 5.12 Å, −32; 1/3 at 2.96 Å, all at 3.01 Å and 2/3 at 5.12 Å, −9.0; parallel, 0. With each relaxed and with the full k-points, this state lies 39 meV per Cr below parallel spins. The list leaves out further states, from +4.6 up.", "By our own fit to the orders' energies, the couplings compete. So a non-collinear order, which this search leaves out, is likely to be lower.", "Band gap (vdW-DF-cx): none, so it is a metal. The density of states at the Fermi level, averaged over about 0.1 eV, is 0.48 per eV per atom."]}, "run_times": {"this_calculation": ["VASP, vdW-DF-cx single point, 23 runs: from 10 s (3 atoms, 11×11×11 k-mesh, light settings) to 8.1 min (12 atoms, 2,000 k-points, spin-polarised) on 16 vCPUs, summing to 33 min.", "The learned potential PET-OMat, finite-difference Hessian to precondition DFT's relaxation, 10 runs: from 7 s to 17 s (both of those: 3 atoms) on 4 vCPUs, summing to 1.7 min.", "VASP, vdW-DF-cx relaxation, 10 runs (spin-polarised): from 1.7 min (3 atoms, 10×10×10 k-mesh, 5 steps) to 23 min (12 atoms, 2,000 k-points, 3 steps) on 16 vCPUs, summing to 71 min.", "VASP, vdW-DF-cx single point with band energies (12 atoms, 2,000 k-points, bands at 232 k-points, spin-polarised): 10 min on 16 vCPUs (Intel Xeon).", "Together these used 31 vCPU-hours."]}}